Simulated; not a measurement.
{"formula": "Ac2NiMnO6", "space_group": "C2/m", "property": "electric field gradients and quadrupole couplings", "method": {"name": "r²SCAN+U (U = 2.4 eV on Ni and 1.7 eV on Mn)", "program": "our DFT code", "known_error": "In our tests on 74 crystals, none a known magnet or with a U, 83 quadrupole couplings lay typically 10% from the measured ones, but small ones can be far off, and in four salts with nearly degenerate d orbitals Fe's Mössbauer splittings were mostly 1.6 to 3 times too large."}, "notes": ["The gradients are for atoms at rest. Vzz is the tensor's principal value of largest size. A coupling is the size of eQVzz/h, for the isotope's tabulated quadrupole moment Q (Stone, IAEA, INDC(NDS)-0833, 2021). A site's number counts its element's sites in the structure's order.", "The gradient at Ni is less sure than the known error says. In our repeats of gradients over 0.3 × 10²¹ V/m² that passed our other checks, our DFT code's and VASP's sizes differed by over a quarter at 17 of 48 sites of Ni and 12 of 44 of Ir, against 4% of all others.", "We haven't compared a gradient at Ac with measurement, so the known error doesn't cover it.", "The gradients are those of the magnetic state, whose order, uneven filling of the orbitals or slight distortion can give a site a gradient or an asymmetry that the structure's symmetry forbids. Where it makes a site's atoms differ, the largest is given. An NQR line leaves out the hyperfine field of that order, which would split it.", "The values leave out spin–orbit coupling.", "The remaining notes are on the crystal's structure and ground state.", "In our tests on oxides, the gap in r²SCAN with a U missed measured ones by 0.5 eV on average, and was about as often too wide as too narrow.", "r²SCAN+U can choose the wrong magnetic order, or give one to a crystal that really has none."], "caution": "Some of these results are doubtful; see the notes after them.", "structure": {"cell": {"a": 9.626, "b": 5.552, "c": 5.577, "beta": 125.38}, "sites": [["Ni", "2a", 0, 0, 0], ["Mn", "2d", 0, 0.5, 0.5], ["Ac", "4i", 0.25, 0, 0.7496], ["O", "4i", 0.2578, 0, 0.2272], ["O", "8j", 0.0156, 0.2574, 0.2738]], "relaxed_in": "r²SCAN+U (U = 2.4 eV on Ni and 1.7 eV on Mn)", "starting_structure": "a calculated one from the Alexandria database"}, "values": {"sites": {"Ni": {"Vzz_1e21_V_per_m2": -0.128, "asymmetry": 0.26, "isotope": "61Ni", "quadrupole_coupling_size_MHz": 0.502, "highest_NQR_line_MHz": 0.254}, "Mn": {"Vzz_1e21_V_per_m2": 0.084, "asymmetry": 0.52, "Vzz_axis": "along b", "isotope": "55Mn", "quadrupole_coupling_size_MHz": 0.673, "highest_NQR_line_MHz": 0.193}, "Ac": {"Vzz_1e21_V_per_m2": -3.57, "asymmetry": 1.0}, "O1": {"Vzz_1e21_V_per_m2": 7.91, "asymmetry": 0.04, "isotope": "17O", "quadrupole_coupling_size_MHz": 4.9, "highest_NQR_line_MHz": 1.47}, "O2": {"Vzz_1e21_V_per_m2": 7.92, "asymmetry": 0.0, "isotope": "17O", "quadrupole_coupling_size_MHz": 4.91, "highest_NQR_line_MHz": 1.47}}}, "ground_state": {"method": "r²SCAN+U", "program": "our DFT code", "energy_above_hull_meV_per_atom": 0, "magnetic_order": "ferromagnetic"}, "notes_on_the_results": {"notes": ["By Löwdin's projections, Mn's d orbitals hold 4.99 electrons, and dxy + dx²−y² − (dxz + dyz)/2 − dz² is 0.00, with z along the axis of Vzz. These counts move charge from anions to cations, so they compare only between sites with like neighbours, and to about 0.03 electron. A positive imbalance makes Vzz more positive, but uneven p orbitals, which aren't counted, often outweigh it.", "Where the asymmetry is near 1, Vzz's sign and axis say little."]}, "run_times": {"this_property": ["Our DFT code, r²SCAN+U single point with electric field gradients (10 atoms, 384 k-points, spin-polarised): 14 s on 16 vCPUs (AMD EPYC).", "Our DFT code, r²SCAN+U single point (10 atoms, 384 k-points, spin-polarised): 44 s on 16 vCPUs (Intel Xeon).", "Together these used 15 vCPU-minutes."]}}